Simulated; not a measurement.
{"formula": "Sc2Rh5CuB2", "space_group": "P4/mbm", "property": "phonon-limited electrical resistivity", "method": {"name": "An attempt at harmonic phonons and their coupling to the electrons by linear response in r²SCAN, without spin–orbit coupling", "program": "dft", "known_error": "In our tests, several metals that have been made had an imaginary phonon in PBEsol, and of the 48 that didn't, three had one in r²SCAN."}, "structure": {"cell": {"a": 9.216, "c": 3.049}, "sites": [["Sc", "4g", 0.1751, 0.6751, 0], ["Rh", "2c", 0, 0.5, 0.5], ["Rh", "8j", 0.0711, 0.2156, 0.5], ["Cu", "2a", 0, 0, 0], ["B", "4g", 0.373, 0.873, 0]], "relaxed_in": "r²SCAN", "starting_structure": "a calculated one from the Materials Cloud three-dimensional crystals database, as copied in the data set Massive Atomic Diversity"}, "values": {"resistivity_300K_microohm_cm": null}, "ground_state": {"method": "r²SCAN", "program": "dft", "energy_above_hull_meV_per_atom": 0, "magnetic_order": "none"}, "notes_on_the_results": {"notes": ["No value is given. Its phonons are real at the calculated wavevectors but come out imaginary between them, as they do in a crystal that is nearly unstable, or on a mesh that is too coarse. One such is 1.8i meV, at q = (0.13, 0.13, 0) in the reciprocal axes of the cell that is given, which may be a real instability or the interpolation's fault. There were 2 runs, in which the phonons' mesh, the k-points and the Fermi surface's mesh stood for supercells of the following widths. At 11, 33 and 88 Å, some phonons came out imaginary between the calculated wavevectors. At 13, 39 and 104 Å, the same happened. No larger mesh was tried, by our limits on a calculation's memory and time."]}, "run_times": {"this_property": ["r²SCAN single point (20 atoms, 32 k-points): 15 s on 4 vCPUs (Intel Xeon).", "r²SCAN single point (20 atoms, 352 k-points): 18 s on 16 vCPUs (Intel Xeon).", "r²SCAN relaxation (20 atoms, 144 k-points, 3 steps): 19 s on 16 vCPUs (Intel Xeon).", "r²SCAN DFPT electron–phonon coupling with its ground state, Boltzmann resistivity and Eliashberg equations, completed despite an imaginary phonon (20 atoms, 108 k-points, 4-point q-mesh, 2,048-point fine k- and q-mesh): 76 min on 60 vCPUs (AMD EPYC).", "r²SCAN DFPT electron–phonon coupling with its ground state, Boltzmann resistivity and Eliashberg equations, stopped early after an imaginary phonon (20 atoms, 162 k-points, 6-point q-mesh): 14 h on 60 vCPUs (AMD EPYC).", "Together these used 912 vCPU-hours."]}}